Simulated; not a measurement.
{"formula": "Li3TeI", "space_group": "P2_1/m", "property": "spin–orbit splittings at the band edges", "method": {"name": "r²SCAN with spin–orbit coupling", "program": "dft", "known_error": "In our tests on 11 semiconductors with no atom heavier than tellurium, r²SCAN's split-off energies were typically 5% under the measured ones (in Carrier and Wei, arXiv:cond-mat/0403409), while its gaps are usually too narrow, and its spin splittings have had only one test against measurement (Sakano et al., arXiv:1205.3005)."}, "notes": ["The bands, and so the gap, were made self-consistent with spin–orbit coupling, with no atom moved.", "The crystal has an inversion, which with time reversal keeps every level twofold, so no band's spins are split.", "The remaining notes are on the crystal's structure and ground state.", "The gap in r²SCAN+rVV10 is typically 20 to 30% too narrow, by our tests.", "With spin–orbit coupling a gap in r²SCAN+rVV10 is usually too narrow, so it needn't be nearer the real one than the gap without."], "values": {"r²SCAN_gap_without_the_coupling_eV": 3.31, "r²SCAN_gap_with_the_coupling_eV": 3.08, "valence_top_at": "Γ", "conduction_bottom_at": "Γ", "valence_spin_splitting_meV": 0, "valence_spin_splitting_coefficient_α_eV_Å": 0, "conduction_spin_splitting_meV": 0, "conduction_spin_splitting_coefficient_α_eV_Å": 0}, "structure": {"cell": {"a": 7.745, "b": 4.563, "c": 7.972, "beta": 106.61}, "sites": [["Li", "2e", 0.108, 0.25, 0.1303], ["Li", "2e", 0.3682, 0.25, 0.8875], ["Li", "2e", 0.6331, 0.25, 0.6217], ["Te", "2e", 0.7432, 0.25, 0.9757], ["I", "2e", 0.2523, 0.25, 0.5113]], "relaxed_in": "r²SCAN+rVV10", "starting_structure": "a calculated one from the Alexandria database"}, "ground_state": {"method": "r²SCAN+rVV10", "program": "dft", "energy_above_hull_meV_per_atom": 37, "magnetic_order": "none"}, "notes_on_the_results": {"notes": ["Without the coupling, neither edge is a threefold level that lies clear of the other bands, so no split-off energy is given."]}, "run_times": {"this_property": ["r²SCAN single point, 2 runs (10 atoms): 4 s (32 k-points) and 10 s (144 k-points) on 4 vCPUs (AMD EPYC).", "r²SCAN single point with band energies (10 atoms, 32 k-points, bands at 102 k-points): 9 s on 16 vCPUs (Intel Xeon).", "r²SCAN single point with band energies, 2 runs (10 atoms, 32 k-points): 10 s (bands at 11 k-points) and 18 s (bands at 37 k-points) on 4 vCPUs (Intel Xeon).", "r²SCAN+SOC single point with band energies (10 atoms, 32 k-points, with a search for the band edges over many further k-points): 6 s on 16 vCPUs (Intel Xeon).", "Together these used 6.8 vCPU-minutes."]}}